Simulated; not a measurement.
{"formula": "Ag3AsS4", "space_group": "Pmn2_1", "property": "Seebeck coefficient against doping and temperature", "of": {"carriers": "holes"}, "method": {"name": "Boltzmann equation at a constant relaxation time, on r²SCAN's bands with spin–orbit coupling", "program": "The DFT code and BoltzTraP2 26.3.1", "known_error": "In our tests on 18 doped crystals with gaps under 1 eV in r²SCAN, it missed 76 measured coefficients by 24 μV/K in the median, and nine in ten by under 100."}, "notes": ["BoltzTraP2 interpolated the bands from 103 k-points that symmetry leaves distinct, and misses further points near the edges by about 1 meV.", "Each mass is that of one parabolic band with as many holes and the same conductivity or Seebeck coefficient. Those are of the holes alone, and count the undoped crystal's own among them.", "The values without an axis are for grains of all orientations side by side.", "While one sign of carrier conducts, the coefficient depends on how the relaxation time changes with energy, and not on its length. The second set of values has scattering in proportion to the density of states, which in doped crystals missed measurements by more, nearly always falling short, and sometimes had the wrong sign.", "The highest power factor is sought among the dopings of 10¹⁷ to 10²¹ per cm³ that give the coefficient the carriers' own sign, and leave the Fermi level within 0.5 eV of the gap.", "Doping only moves the Fermi level in the static crystal's bands, which is crude at 10²¹ per cm³. Phonon drag and polarons are left out, and whether the crystal can be so doped or so heated isn't calculated.", "The remaining notes are on the crystal's structure and ground state.", "r²SCAN puts Cu's and Ag's filled d levels too high, so such a compound's gap is typically 0.6 to 1.1 eV too narrow, and can close."], "caution": "Some of these results are doubtful; see the notes after them.", "structure": {"cell": {"a": 7.817, "b": 6.987, "c": 6.615}, "sites": [["Ag", "2a", 0, 0.1495, 0], ["Ag", "4b", 0.2327, 0.3096, 0.46], ["As", "2a", 0, 0.8143, 0.4792], ["S", "2a", 0, 0.1029, 0.6101], ["S", "2a", 0, 0.8132, 0.1485], ["S", "4b", 0.2294, 0.6592, 0.5839]], "relaxed_in": "r²SCAN", "starting_structure": "a measured one from the Crystallography Open Database"}, "values": {"net_doping_per_cm3": [1e+18, 1e+19, 1e+20, 1e+21], "seebeck_coefficient_microvolt_per_K": {"300 K": [583, 386, 202, 72], "600 K": [689, 493, 299, 129], "900 K": [101, 533, 352, 167]}, "seebeck_coefficient_with_scattering_by_density_of_states_microvolt_per_K": {"300 K": [504, 308, 128, 26], "600 K": [542, 412, 220, 64], "900 K": [-496, 75, 273, 102]}, "seebeck_coefficient_by_axis_microvolt_per_K": {"a": {"300 K": [578, 382, 198, 70], "600 K": [683, 486, 292, 120], "900 K": [255, 528, 341, 154]}, "b": {"300 K": [583, 386, 200, 73], "600 K": [691, 496, 303, 140], "900 K": [-44, 537, 365, 184]}, "c": {"300 K": [604, 407, 223, 82], "600 K": [709, 515, 320, 144], "900 K": [-62, 544, 374, 187]}}, "conductivity_over_relaxation_time_1e18_per_ohm_m_s": {"300 K": [0.025, 0.25, 2.4, 17], "600 K": [0.019, 0.19, 1.8, 15], "900 K": [0.032, 0.15, 1.4, 12]}, "conductivity_over_relaxation_time_by_axis_1e18_per_ohm_m_s": {"a": {"300 K": [0.05, 0.5, 4.6, 32], "600 K": [0.036, 0.36, 3.5, 27], "900 K": [0.047, 0.27, 2.6, 21]}, "b": {"300 K": [0.016, 0.16, 1.5, 10], "600 K": [0.012, 0.12, 1.2, 9.4], "900 K": [0.027, 0.098, 0.94, 8.3]}, "c": {"300 K": [0.0095, 0.094, 0.93, 8.5], "600 K": [0.0084, 0.084, 0.83, 7.5], "900 K": [0.021, 0.073, 0.71, 6.5]}}, "undoped_seebeck_coefficient_microvolt_per_K": {"600 K": -504, "900 K": -346}, "undoped_seebeck_coefficient_with_scattering_by_density_of_states_microvolt_per_K": {"600 K": -676, "900 K": -435}, "undoped_seebeck_coefficient_by_axis_microvolt_per_K": {"a": {"600 K": -359, "900 K": -264}, "b": {"600 K": -592, "900 K": -399}, "c": {"600 K": -610, "900 K": -400}}, "undoped_conductivity_over_relaxation_time_1e18_per_ohm_m_s": {"600 K": 0.0018, "900 K": 0.047}, "undoped_conductivity_over_relaxation_time_by_axis_1e18_per_ohm_m_s": {"a": {"600 K": 0.0021, "900 K": 0.057}, "b": {"600 K": 0.0018, "900 K": 0.047}, "c": {"600 K": 0.0014, "900 K": 0.038}}, "undoped_carriers_of_each_sign_per_cm3": {"600 K": 1.3e+16, "900 K": 4.1e+17}, "fermi_level_below_the_valence_band_top_eV": {"300 K": [-0.11, -0.05, 0.02, 0.14], "600 K": [-0.29, -0.17, -0.04, 0.11], "900 K": [-0.48, -0.32, -0.13, 0.07]}, "conductivity_mass_in_electron_masses": {"300 K": [1.1, 1.1, 1.2, 1.7], "600 K": [1.5, 1.5, 1.6, 1.9], "900 K": [2.0, 2.0, 2.0, 2.3]}, "seebeck_mass_in_electron_masses": {"300 K": [2.0, 2.0, 2.1, 2.5], "600 K": [2.3, 2.3, 2.3, 2.5], "900 K": [2.4, 2.4, 2.4, 2.4]}, "highest_power_factor_over_relaxation_time_1e10_W_per_m_K2_s": {"300 K": 11, "600 K": 25, "900 K": 34}, "doping_at_that_power_factor_per_cm3": {"300 K": 3e+20, "600 K": 6e+20, "900 K": 9e+20}, "seebeck_coefficient_at_that_power_factor_microvolt_per_K": {"300 K": 132, "600 K": 159, "900 K": 175}, "gap_of_these_bands_eV": 0.84}, "ground_state": {"method": "r²SCAN", "program": "dft", "energy_above_hull_meV_per_atom": 0, "magnetic_order": "none"}, "notes_on_the_results": {"notes": ["The undoped crystal's own electrons and holes change the coefficient by 10 μV/K or more up to 10¹⁹ per cm³ at 900 K, and the second set's often at heavier doping and lower temperature too. Those values hang on the gap, and on giving electrons and holes the same relaxation time. r²SCAN usually makes a gap too narrow. HSE06 gives these bands a gap of 1.56 eV.", "The bands have a gap of 0.84 eV, against a gap of 0.85 eV without spin–orbit coupling.", "Within 0.3 eV of their top, the valence bands have maxima at Γ (one valley, shared by 2 bands), at the zone-boundary point k = (0, 0.5, 0) (one valley, 0.06 eV lower), at Γ (one valley, 0.15 eV lower) and at Γ (one valley, 0.21 eV lower). Here k is in the reciprocal axes of the conventional cell. Valleys with a barrier of under 15 meV between them count as one.", "The undoped values hang on the gap, and the coefficient above all on the assumption that electrons and holes have the same relaxation time. At 600 K they hold only for a perfect crystal, since a real one's defects can outnumber so few carriers. At 300 K the gap is too wide for the sums to give them."]}, "run_times": {"this_property": ["r²SCAN+SOC single point with band energies, 3 runs (16 atoms, 54 k-points): from 47 s (bands at 30 k-points) to 88 s (bands at 71 k-points) on 16 vCPUs (AMD EPYC), summing to 3.1 min.", "BoltzTraP2, band interpolation and Boltzmann transport (16 atoms, 20 bands, 103 irreducible k-points): 5 s on 4 vCPUs (AMD EPYC).", "BoltzTraP2, band interpolation and search for valleys (16 atoms, 20 bands, 103 irreducible k-points): 2 s on 4 vCPUs (AMD EPYC).", "Together these used 50 vCPU-minutes."]}}